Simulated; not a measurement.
{"material": "Pnma PtSi(101) on Im-3m Cr(111)", "family": "joints between two conductors", "design": {"substrate": "Cr", "film": "PtSi", "fit": 1}, "method": "One abrupt interface between two stoichiometric slabs in vacuum, at 0 K, with the film strained to the substrate. Indices are on the axes of each space group's standard setting. Each crystal was relaxed beforehand in r²SCAN+rVV10 in VASP. The learned potential PET-MAD ranked its faces and endings, and with D3 chose the arrangement, and but for magnetic metals and some other magnets set the film's thinning and inner displacements and each slab's far face, which DFT holds as they are. r²SCAN+rVV10 in our DFT code (PAW, 480 eV, dipole correction) relaxed up to 6 Å on each side of the interface, and the same atoms of each slab alone, for up to three pairs of endings. The values are those of the pair with the highest work of separation less the cost of its two cuts, which is the potential's less what the bare slabs gain in DFT.", "check_against_measurements": {"summary": "The works were compared with published values for 30 pairs. The 6 pairs of solid elements, whose values rest on estimated surface energies, were 0.27 J/m² off (root mean square), but the 24 of a metal on a carbide, nitride or boride, mostly measured as liquid drops and then raised by 28% (the median by which the solid metals' calculated surface energies exceed their liquids' measured surface tensions), were 1.3 J/m² too high on average, and their differences hardly beat predicting none (1.15 against 1.26 J/m²). The work functions of 41 faces, nearly all of elements, were 0.31 eV off, and 0.11 eV too low on average. Works between other compounds, and the distance, are unchecked. About a fifth of the library was added after this comparison: most of its magnets, ordered alloys and semimetals, every crystal of over 24 atoms, and those with Pr, Nd or a noble gas.", "properties": {"work of separation": {"bar": "missed, with an error in a change of 1.18 J/m², against a bar of 0.45 and 1.44 for predicting no change", "least_change_taken_as_resolved": "1.45 J/m²"}, "contact potential": {"bar": "missed, with an error in a change of 0.41 eV, against a bar of 0.30 and 0.82 for predicting no change", "least_change_taken_as_resolved": "0.45 eV"}}}, "warnings": ["r²SCAN makes chromium's moments several times too large, and its real order is a spin-density wave, so these values needn't be real chromium's.", "Chromium's calculated lattice constant is 2.3% over the measured one, so the strains aren't real chromium's.", "Nothing tests how far the two crystals would react in time, or whether this interface could be grown. Other faces, endings or oxygen contents can give very different values."], "caution": "Some of these results are doubtful; see the notes after them.", "substrate": {"formula": "Cr", "space_group": "Im-3m", "lattice_lengths_A": [2.951, 2.951, 2.951], "face": "(111)", "cells_in_the_ending": 1, "outer_planes_before_relaxing": "Cr, Cr at 0.9 Å, Cr at 1.7 Å, Cr at 2.6 Å", "space_group_note": "The group is that without the spins. The cell was relaxed in a magnetic order of lower symmetry.", "bare_work_function_eV": 3.78}, "film": {"formula": "PtSi", "space_group": "Pnma", "lattice_lengths_A": [5.611, 3.606, 5.932], "face": "(101)", "cells_in_the_ending": 1, "outer_planes_before_relaxing": "Pt₂Si, Si at 0.9 Å, Si at 1.7 Å, Pt₂Si at 2.5 Å", "on_the_relaxed_bare_face": "each element's outermost atom lies at a depth of 0.0 Å for Si and 0.1 Å for Pt", "note": "The lattice lengths are the unstrained crystal's, and the bare levels the strained film's.", "bare_work_function_eV": 5.1}, "fit": "2 cells of PtSi(101) on 4 of Cr(111), with [010] along [1-21], in 60.3 Å² and 104 atoms; the film is strained by +2.2% and +0.2% in the plane and −0.8% along its normal", "values": {"work_of_separation_J_per_m2": 3.99, "shortest_distance_across_A": 2.42, "contact_potential_eV": 1.33}, "standard_errors": {}, "definitions": {"work_of_separation_J_per_m2": "The energy to part the interface into two relaxed slabs, with the film still strained.", "shortest_distance_across_A": "The shortest distance between an atom of the substrate and one of the film.", "contact_potential_eV": "The film's work function less the substrate's, on the bare faces that join."}, "search": ["the learned potential PET-MAD, with D3's dispersion, relaxed 32 placings, and has a work of separation of 5.43 J/m² for this one", "Cr ends, before relaxing and in one cell of its face, in Cr, Cr at 0.9 Å, Cr at 1.7 Å, Cr at 2.6 Å", "PtSi ends, before relaxing and in one cell of its face, in Pt₂Si, Si at 0.9 Å, Si at 1.7 Å, Pt₂Si at 2.5 Å", "the potential has no spin, and was given V in place of Cr", "in the search, magnetic Cr kept its bulk's structure throughout"], "other_endings": [], "bonding": "shortest distance across 2.42 Å (Si–Cr, the film's atom first); contacts within 1.17 times their covalent radii and 0.7 Å of both atoms' shortest: Si–Cr 26.5 per nm² at 2.42–2.85 Å, Pt–Cr 29.8 per nm² at 2.56–3.11 Å", "magnetism": ["bulk Cr is antiferromagnetic, with 2.7 µB on Cr, which came lowest from 3 collinear starts in VASP's r²SCAN before it was relaxed, by 293 meV for each magnetic atom; longer and non-collinear orders weren't tried, and the real crystal's may differ", "in our DFT code's spheres, which differ from VASP's, its magnetic atoms nearest the interface have 2.2 to 3.0 µB on Cr, against 3.0 to 3.2 µB on Cr at the bare face; inside the slab they have 2.4 to 2.5 µB on Cr", "Cr's cells are counted as magnetic ones, and its slab's moments needn't cancel", "with spins started as in the bulk, the joined cell has 0.9 µB, and its parts −2.2"], "moments_of_the_structures_atoms_bohr_magnetons": [-3.3, 3.01, -2.58, 2.6, -2.48, 2.5, -2.48, 2.48, -2.47, 2.51, -2.44, 2.62, -2.36, 2.68, -3.3, 3.01, -2.58, 2.6, -2.48, 2.49, -2.48, 2.48, -2.39, 2.52, -2.46, 2.32, -2.59, 2.97, -3.3, 3.01, -2.58, 2.6, -2.48, 2.5, -2.47, 2.44, -2.45, 2.44, -2.28, 2.6, -2.2, 2.54, -3.3, 3.01, -2.58, 2.6, -2.48, 2.5, -2.44, 2.49, -2.42, 2.31, -2.46, 2.37, -2.38, 2.91, -0.0, -0.0, -0.0, -0.0, -0.0, 0.0, -0.0, 0.0, -0.0, 0.0, -0.0, -0.0, -0.0, -0.0, -0.0, 0.01, -0.0, -0.02, -0.01, 0.0, -0.02, -0.02, 0.03, 0.1, -0.0, -0.0, 0.0, -0.0, -0.0, -0.0, -0.0, 0.0, 0.0, -0.0, 0.0, -0.0, -0.0, -0.0, 0.0, 0.0, -0.0, 0.01, 0.0, 0.0, -0.0, -0.0, 0.07, -0.04], "structure": {"cell_A": [[0.0, 7.228, 0.0], [-8.346, 0.0, 0.0], [0.0, 0.0, 35.84]], "symbols": "Cr Cr Cr Cr Cr Cr Cr Cr Cr Cr Cr Cr Cr Cr Cr Cr Cr Cr Cr Cr Cr Cr Cr Cr Cr Cr Cr Cr Cr Cr Cr Cr Cr Cr Cr Cr Cr Cr Cr Cr Cr Cr Cr Cr Cr Cr Cr Cr Cr Cr Cr Cr Cr Cr Cr Cr Pt Pt Si Si Si Si Pt Pt Pt Pt Si Si Si Si Pt Pt Pt Pt Si Si Si Si Pt Pt Pt Pt Si Si Si Si Pt Pt Pt Pt Si Si Si Si Pt Pt Pt Pt Si Si Si Si Pt Pt", "substrate_atoms": 56, "positions_from_the_learned_potential_A": [[-2.09, 1.2, 6.51], [-4.17, 0.0, 7.36], [-4.17, 2.41, 8.21], [-2.09, 1.2, 9.07], [-4.17, 0.0, 9.92], [-4.17, 2.41, 10.77], [-2.09, 1.2, 11.62], [-4.17, 0.0, 12.47], [-4.17, 2.41, 13.32], [-2.09, 1.2, 14.18], [-4.17, 0.0, 15.03], [-4.17, 2.41, 15.88], [-2.09, 1.2, 16.73], [-4.17, 7.23, 17.58], [-4.17, 4.82, 6.51], [-6.26, 3.61, 7.36], [-6.26, 6.02, 8.21], [-4.17, 4.82, 9.07], [-6.26, 3.61, 9.92], [-6.26, 6.02, 10.77], [-4.17, 4.82, 11.62], [-6.26, 3.61, 12.47], [-6.26, 6.02, 13.32], [-4.17, 4.82, 14.18], [-6.26, 3.61, 15.03], [-6.26, 6.02, 15.88], [-4.17, 4.82, 16.73], [-6.26, 3.61, 17.58], [-6.26, 1.2, 6.51], [-0.0, 0.0, 7.36], [-0.0, 2.41, 8.21], [-6.26, 1.2, 9.07], [-0.0, 0.0, 9.92], [0.0, 2.41, 10.77], [-6.26, 1.2, 11.62], [-0.0, 0.0, 12.47], [0.0, 2.41, 13.32], [-6.26, 1.2, 14.18], [-0.0, 0.0, 15.03], [-0.0, 2.41, 15.88], [-6.26, 1.2, 16.73], [0.0, 0.0, 17.58], [-8.35, 4.82, 6.51], [-2.09, 3.61, 7.36], [-2.09, 6.02, 8.21], [-0.0, 4.82, 9.07], [-2.09, 3.61, 9.92], [-2.09, 6.02, 10.77], [-0.0, 4.82, 11.62], [-2.09, 3.61, 12.47], [-2.09, 6.02, 13.32], [0.0, 4.82, 14.18], [-2.09, 3.61, 15.03], [-2.09, 6.02, 15.88], [0.0, 4.82, 16.73], [-2.09, 3.61, 17.58], [-7.21, 4.91, 29.25], [-3.13, 3.1, 29.22], [-5.6, 3.1, 29.33], [-0.71, 3.1, 28.73], [-2.81, 4.91, 27.81], [-6.33, 4.91, 27.11], [-0.48, 4.91, 26.9], [-4.73, 3.11, 26.86], [-2.9, 4.91, 25.37], [-7.12, 3.1, 25.32], [-1.22, 3.1, 25.21], [-4.71, 3.11, 24.5], [-6.8, 4.9, 23.73], [-1.92, 4.88, 22.98], [-4.32, 4.96, 22.95], [-0.23, 2.99, 22.93], [-6.62, 4.73, 21.42], [-2.7, 3.03, 21.38], [-5.05, 3.0, 20.84], [-0.4, 3.27, 20.6], [-2.12, 5.97, 18.3], [-6.21, 6.02, 18.25], [-8.24, 5.07, 19.22], [-4.15, 2.42, 18.54], [-7.21, 1.3, 29.25], [-3.13, 6.71, 29.22], [-5.6, 6.72, 29.33], [-0.71, 6.71, 28.73], [-2.81, 1.29, 27.81], [-6.33, 1.3, 27.11], [-0.48, 1.3, 26.9], [-4.73, 6.72, 26.86], [-2.9, 1.3, 25.37], [-7.12, 6.71, 25.32], [-1.22, 6.72, 25.21], [-4.71, 6.73, 24.5], [-6.8, 1.29, 23.73], [-1.96, 1.27, 23.04], [-4.45, 1.33, 22.93], [-0.25, 6.63, 22.89], [-6.84, 1.16, 21.35], [-2.67, 6.92, 21.32], [-5.08, 6.64, 21.11], [-0.31, 6.99, 20.47], [-2.15, 1.27, 19.42], [-6.19, 1.22, 19.11], [-0.01, 2.33, 18.46], [-4.18, 5.11, 19.43]], "relaxed_positions_A": [[-2.09, 1.2, 6.51], [-4.17, 0.0, 7.36], [-4.17, 2.41, 8.21], [-2.09, 1.2, 9.07], [-4.17, 0.0, 9.92], [-4.17, 2.41, 10.77], [-2.09, 1.2, 11.62], [-4.17, -0.0, 12.48], [-4.17, 2.4, 13.33], [-2.09, 1.2, 14.2], [-4.16, 0.0, 15.05], [-4.16, 2.41, 15.9], [-2.07, 1.17, 16.91], [-4.15, 7.28, 17.63], [-4.17, 4.82, 6.51], [-6.26, 3.61, 7.36], [-6.26, 6.02, 8.21], [-4.17, 4.82, 9.07], [-6.26, 3.61, 9.92], [-6.26, 6.02, 10.77], [-4.17, 4.82, 11.62], [-6.26, 3.61, 12.47], [-6.25, 6.02, 13.31], [-4.17, 4.8, 14.18], [-6.25, 3.6, 15.03], [-6.23, 6.01, 15.8], [-4.17, 4.83, 16.82], [-6.43, 3.61, 17.56], [-6.26, 1.2, 6.51], [0.0, 0.0, 7.36], [0.0, 2.41, 8.21], [-6.26, 1.2, 9.07], [0.0, 0.0, 9.92], [0.0, 2.41, 10.77], [-6.26, 1.2, 11.62], [-0.0, 0.0, 12.46], [-0.0, 2.41, 13.33], [-6.25, 1.2, 14.17], [-0.01, 0.01, 14.97], [-0.01, 2.4, 15.88], [-6.29, 1.16, 16.71], [0.02, -0.1, 17.34], [-8.35, 4.82, 6.51], [-2.09, 3.61, 7.36], [-2.09, 6.02, 8.21], [0.0, 4.82, 9.07], [-2.09, 3.61, 9.92], [-2.09, 6.02, 10.77], [0.0, 4.82, 11.62], [-2.09, 3.61, 12.48], [-2.09, 6.02, 13.32], [-0.0, 4.81, 14.12], [-2.1, 3.59, 15.07], [-2.11, 6.01, 15.84], [0.0, 4.85, 16.53], [-1.89, 3.65, 17.64], [-7.34, 5.13, 29.24], [-3.26, 3.32, 29.21], [-5.73, 3.32, 29.32], [-0.84, 3.32, 28.72], [-2.94, 5.13, 27.8], [-6.46, 5.13, 27.1], [-0.61, 5.13, 26.89], [-4.86, 3.32, 26.85], [-3.03, 5.13, 25.37], [-7.25, 3.32, 25.31], [-1.35, 3.32, 25.2], [-4.84, 3.33, 24.5], [-6.93, 5.12, 23.73], [-2.0, 5.13, 23.01], [-4.44, 5.18, 22.96], [-0.34, 3.24, 22.92], [-6.74, 4.97, 21.42], [-2.8, 3.33, 21.41], [-5.16, 3.23, 20.9], [-0.48, 3.5, 20.6], [-2.1, 6.04, 18.36], [-6.17, 6.03, 18.29], [-8.28, 5.19, 19.13], [-4.16, 2.58, 18.58], [-7.34, 1.52, 29.24], [-3.26, 6.93, 29.21], [-5.73, 6.94, 29.32], [-0.84, 6.93, 28.72], [-2.94, 1.51, 27.8], [-6.46, 1.52, 27.1], [-0.61, 1.52, 26.89], [-4.86, 6.94, 26.85], [-3.03, 1.52, 25.37], [-7.25, 6.93, 25.31], [-1.35, 6.94, 25.2], [-4.84, 6.95, 24.5], [-6.93, 1.5, 23.73], [-2.08, 1.5, 23.04], [-4.55, 1.54, 22.91], [-0.35, 6.91, 22.88], [-6.92, 1.4, 21.32], [-2.76, 7.06, 21.33], [-5.18, 6.82, 21.12], [-0.38, 7.12, 20.43], [-2.34, 1.55, 19.65], [-6.04, 1.27, 19.12], [-0.06, 1.97, 18.84], [-4.1, 5.25, 19.51]], "largest_force_eV_per_A": 0.072}, "notes_on_the_results": {"warnings": ["The joined cell has rearranged, moving an atom of Pt in PtSi by 1.8 Å, and another search could end elsewhere.", "The crystals have begun to react or mix, and the values include that. These atoms have lost at least half of their shortest bonds to their own crystal, and are bonded to the other: 2 Si of PtSi (from Pt to Cr)."]}, "run_times": ["structure search with the learned potential PET-MAD and D3 (104 atoms): 179 s on 16 vCPUs (AMD EPYC).", "r²SCAN+rVV10 relaxation of a slab in our DFT code, 3 runs (48 to 104 atoms): 45 to 734 s each on 16 vCPUs (AMD EPYC).", "r²SCAN+rVV10 single point of a slab in our DFT code (104 atoms): 388 s on 60 vCPUs (Intel Xeon).", "r²SCAN+rVV10 single point of a slab in our DFT code, 2 runs (48 to 56 atoms): 134 to 370 s each on 16 vCPUs (AMD EPYC, Intel Xeon)."]}